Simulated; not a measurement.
{"formula": "Sc2PdGe", "space_group": "Fm-3m", "property": "optical response and colour of a metal", "method": {"name": "r²SCAN", "program": "dft", "known_error": "In our tests on 21 metals, its reflectance near 633 nm missed the measured one by 4 percentage points in the median, but by 19 to 28 in copper, TiN and AuAl₂, and in an earlier test by 38 in VN."}, "notes": ["The spectrum is that of independent particles, without local fields or spin–orbit coupling. The free electrons' damping isn't calculated, but taken as 0.1 eV. The transitions between bands are smeared by 0.1 eV, and their lifetimes, which would smooth peaks and dips, are left out.", "A reflectance is a flat surface's at normal incidence, and the colour is that of its mirror reflection in daylight. They and ε are means over polarisations. The film is free-standing and has that mean ε, and the sunlight is AM1.5G. The sphere is far smaller than the wavelength, and a value for a range is a mean over photon energy. The dip is the lowest clear local minimum from 390 to 750 nm, and its place is only rough.", "The lowest plasmon is taken as the first energy at which ε₁ rises through zero with an ε₂ under 2, or under 5 if that zero is sharp. The strongest peak of energy loss can lie far higher. Over 8 eV ε₁ often grazes zero, so the plasmon can be many eV wide, and another zero could have counted. Its energy hasn't been tested against measurement."], "structure": {"cell": {"a": 6.638}, "sites": [["Sc", "8c", 0.25, 0.25, 0.25], ["Pd", "4a", 0, 0, 0], ["Ge", "4b", 0.5, 0.5, 0.5]], "relaxed_in": "r²SCAN", "starting_structure": "a calculated one from the Alexandria database"}, "values": {"unscreened_plasma_energy_of_free_electrons_eV": 4.1, "lowest_plasmon_eV": 13.73, "interband_onset_eV": null, "reflectance_percent": {"450 nm": 35, "550 nm": 38, "633 nm": 38, "650 nm": 40}, "permittivity_at_633_nm": {"ε1": 2.1, "ε2": 9.7}, "dip_in_reflectance": {"wavelength_nm": 470, "reflectance_percent": 34}, "interband_ε2": {"0.5 eV": 11, "0.75 eV": 36, "1 eV": 26, "1.25 eV": 23, "1.5 eV": 16, "2 eV": 9.3, "3 eV": 11, "5 eV": 15}, "colour_CIELAB": {"L*": 67, "a*": 0, "b*": 2, "C*": 2}, "sunlight_absorbed_by_an_opaque_piece_percent": 51, "daylight_through_a_10_nm_film_percent": 40, "absorption_of_a_small_sphere_in_water_um2_per_um3": {"400 to 700 nm": 15, "700 to 1350 nm": 7.9}, "mean_interband_ε2_from_800_to_2500_nm": 24}, "ground_state": {"method": "r²SCAN", "program": "dft", "energy_above_hull_meV_per_atom": 86, "magnetic_order": "none"}, "notes_on_the_results": {"notes": ["The mean ε₁ first rises through zero at 0.62 eV, but with an ε₂ of 30 that is too damped to count as a plasmon. The lowest zero that is sharp, or has little loss, is the plasmon at 13.73 eV.", "Up to 8 eV, the mean ε₂ of the transitions between bands has local peaks of 37 at 0.8 eV and 17 at 3.8 eV. It is already over 1 at 0.3 eV, the lowest energy that is looked at, so no onset is given. A clear window, in which it stays under 1 just above the plasmon, is looked for only where the plasmon lies under 5 eV.", "Between 0.5 and 5 eV, a small sphere of it in water absorbs with its most prominent peak at 1.88 eV, where its cross-section for each volume is 17 μm² per μm³ and ε is 0.88 + 10i. By 5 eV that cross-section has risen further, to 36. The sphere's plasmon needs ε₁ near −3.5 and a small ε₂.", "The remaining notes are on the crystal's structure and ground state.", "Another structure of this formula, one from Alexandria in space group P2_1/m, lies 72 meV per atom below the crystal."]}, "run_times": {"this_property": ["r²SCAN single point with independent-particle optics (4 atoms, 9×9×9 k-mesh, 66 bands, k·p interpolation between the k-points): 46 s on 4 vCPUs (Intel Xeon)."]}}